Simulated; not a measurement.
{"formula": "Cu3SbSe4", "space_group": "I-42m", "property": "the elastic constants, and the bulk, shear and Young's moduli", "method": {"name": "small strains, starting from the crystal as relaxed in PBE", "program": "our DFT code", "run_in": "PBE", "as_run": ["Our DFT code strained the relaxed crystal, in PBE."], "in_general": "The cell is strained slightly along each independent direction, its atoms are relaxed, and the elastic constants are read from the stresses, in the ground state's own method and magnetic order. The moduli are Hill's means for a dense polycrystal at 0 K. They say how a perfect crystal gives at first, and nothing of when it yields or breaks. Our DFT code, VASP or ABINIT gives the forces and stresses, and our own scripts fit the constants to them. Outside our DFT code they also relax the atoms, and they correct VASP's stress for its cutoff."}, "notes": ["Our DFT code strained the relaxed crystal, in PBE."], "structure": {"cell": {"a": 5.73, "c": 11.398}, "sites": [["Cu", "2a", 0, 0, 0], ["Cu", "4d", 0, 0.5, 0.25], ["Sb", "2b", 0, 0, 0.5], ["Se", "8i", 0.2318, 0.2318, 0.1345]], "relaxed_in": "PBE", "starting_structure": "a measured one from the Crystallography Open Database"}, "values": {"bulk_modulus_in_GPa": 58, "shear_modulus_in_GPa": 20, "Young's_modulus_in_GPa": 55}, "notes_on_the_results": {"notes": ["Elastic constants in GPa (atoms relaxed under strains of about 2%, x along a and y in the plane of a and b): C₁₁ = 76.7, C₁₂ = 49.8, C₁₃ = 49.4, C₃₃ = 74.8, C₄₄ = 27.9, C₆₆ = 25.8.", "A polycrystal, by Hill's mean: bulk modulus 58.4 GPa, shear modulus 20.4 GPa, Young's modulus 54.7 GPa, Poisson's ratio 0.34."]}, "run_times": {"this_calculation": ["Our DFT code, PBE relaxation in a fixed cell for the elastic constants, 4 runs (8 atoms, 12×12×12 k-mesh): from 2.5 min to 9.1 min (both of those: 6 steps) on 16 vCPUs, summing to 22 min."]}}